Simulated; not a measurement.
{"formula": "ZrVIr", "space_group": "Amm2", "property": "relaxed structure and formation energy", "method": {"name": "r²SCAN", "program": "dft", "known_error": "On alloys and other crystals with few anions or none in our tests, it missed measured formation enthalpies by 0.05 eV per atom and volumes by 1.5% on average. Its competing phases and elements may have used any of our builds. Put on one zero, their energies agreed within 0.13 meV per atom in nine of ten, but about one magnetic run in fifty ended in another state."}, "notes": ["A learned potential took the relaxation's first steps, and DFT finished it. No distortion of lower symmetry was looked for, except any that an order of spins or orbitals brings, so the crystal may be unstable against one.", "The values with spin–orbit coupling rest on a further run, with no atom moved. All the others leave it out.", "The hull is built from a list of measured and predicted phases of these elements, in the same method. Most of those were relaxed by a learned potential and then loosely by DFT, which in a few left the potential's cell as it was.", "In our tests the cohesive energies of 22 transition metals missed by 0.4 eV per atom on average, and a compound carries its elements' errors in proportion.", "The states at the Fermi level are averaged over about 0.1 eV.", "A label such as Zr1 counts that element's sites, in the structure's order.", "The formation energy is relative to ω-Zr (lower in r²SCAN than its usual form), bcc V and fcc Ir."], "structure": {"cell": {"a": 8.153, "b": 5.295, "c": 9.201}, "sites": [["Zr", "4c", 0.1939, 0, 0], ["Zr", "4c", 0.3166, 0, 0.3305], ["V", "4c", 0.2517, 0, 0.6656], ["V", "4d", 0, 0.2459, 0.2543], ["Ir", "2a", 0, 0, 0.499], ["Ir", "2b", 0.5, 0, 0.8362], ["Ir", "4e", 0.5, 0.2482, 0.0824]], "relaxed_in": "r²SCAN", "before_relaxation": {"source": "a calculated one, made by putting other elements into a structure from the Materials Project or the Crystallography Open Database and relaxing it with the learned potential PET-OMat", "space_group": "Amm2", "cell": {"a": 8.167, "b": 5.327, "c": 9.217}, "sites": [["Zr", "4c", 0.1911, 0, 0], ["Zr", "4c", 0.3166, 0, 0.3316], ["V", "4c", 0.2522, 0, 0.6671], ["V", "4d", 0, 0.2481, 0.2547], ["Ir", "2a", 0, 0, 0.4981], ["Ir", "2b", 0.5, 0, 0.8383], ["Ir", "4e", 0.5, 0.2473, 0.0837]]}}, "values": {"formation_energy_eV_per_atom": -0.671, "energy_above_hull_meV_per_atom": 77, "cohesive_energy_eV_per_atom": 6.5, "band_gap_eV": 0.0, "states_at_fermi_level_per_eV_per_atom": 0.59, "unenhanced_sommerfeld_coefficient_mJ_per_K2_per_mol_of_atoms": 1.4, "density_g_per_cm3": 11.18, "volume_Å3_per_atom": 16.55, "magnetic_order": "none", "formation_energy_with_spin_orbit_eV_per_atom": -0.679, "band_gap_with_spin_orbit_eV": 0.0, "states_at_fermi_level_with_spin_orbit_per_eV_per_atom": 0.64, "dimensions_of_bonding": 3, "is_polar": true, "nearest_neighbours_Å": {"V–Ir": 2.54, "V–V": 2.59, "Zr–Ir": 2.92, "Zr–V": 2.98}, "neighbours": {"Zr1": "5 Ir (3 at 2.92 and 2 at 3.08 Å), 7 V (2 at 3.07, 2 at 3.09 and 3 at 3.11 Å) and 4 Zr (1 at 3.16, 1 at 3.20 and 2 at 3.23 Å)", "Zr2": "5 V (2 at 2.98, 2 at 3.10 and 1 at 3.13 Å), 4 Zr (1 at 2.99, 1 at 3.20 and 2 at 3.23 Å) and 7 Ir at 3.01 to 3.06 Å", "V1": "4 Ir (2 at 2.54 and 2 at 2.56 Å), 2 V at 2.59 Å and 6 Zr at 3.09 to 3.13 Å [icosahedron]", "V2": "4 V (2 at 2.59, 1 at 2.60 and 1 at 2.69 Å), 2 Ir at 2.60 and 2.71 Å and 6 Zr (2 at 2.98, 2 at 3.07 and 2 at 3.11 Å) [icosahedron]", "Ir1": "6 V (2 at 2.56, 2 at 2.60 and 2 at 2.71 Å) and 6 Zr (2 at 3.01 and 4 at 3.08 Å) [icosahedron]", "Ir2 and Ir3": "2 V at 2.54 to 2.56 Å, 4 Ir at 2.62 to 2.69 Å and 6 Zr at 2.92 to 3.06 Å [icosahedron]"}, "lowest_mixture_of_other_formulas": [{"formula": "V3Ir", "space_group": "Pm-3n", "share_of_atoms": 0.444, "formation_energy_eV_per_atom": -0.563, "structure_is_from": "the Materials Project"}, {"formula": "Zr5Ir3", "space_group": "P6_122", "share_of_atoms": 0.444, "formation_energy_eV_per_atom": -0.825, "structure_is_from": "the Materials Project"}, {"formula": "ZrIr", "space_group": "Cmcm", "share_of_atoms": 0.111, "formation_energy_eV_per_atom": -0.972, "structure_is_from": "the Materials Project"}], "energy_above_that_mixture_meV_per_atom": 54}, "notes_on_the_results": {"notes": ["The crystal lies 77 meV per atom above another structure of this formula, one from Alexandria in space group Imma. That structure has a formation energy of −0.748 eV per atom and 16.4 Å³ per atom, and is listed with 6 atoms in its primitive cell. On its own mesh of k-points, that structure's gap is zero in r²SCAN.", "No lower state came from starting with parallel or opposed spins."]}, "run_times": {"relaxation_and_ground_state": ["The learned potential PET-OMat, first guess at the structure, which DFT may not use (12 atoms): 9 s on 4 vCPUs (Intel Xeon).", "r²SCAN single point, 11 runs: from 11 s (12 atoms, 180 k-points, light settings) to 3.3 min (24 atoms, 96 k-points, spin-polarised, light settings) on 4 vCPUs, summing to 12 min.", "r²SCAN single point (24 atoms, 90 k-points, spin-polarised, light settings): 31 s on 16 vCPUs (AMD EPYC 9R45).", "r²SCAN relaxation (12 atoms, 180 k-points, 5 steps): 88 s on 4 vCPUs (Intel Xeon Platinum 8175M).", "r²SCAN single point with band energies (12 atoms, 240 k-points, bands at 208 k-points): 88 s on 4 vCPUs (Intel Xeon 6975P-C).", "r²SCAN single point with density of states (12 atoms, 108 k-points, 864-point k-mesh for the density of states): 27 s on 4 vCPUs (AMD EPYC 9R45).", "r²SCAN+SOC single point with density of states (12 atoms, 108 k-points, 864-point k-mesh for the density of states): 8.1 min on 4 vCPUs (AMD EPYC 7R43).", "Together these used 1.7 vCPU-hours."]}}